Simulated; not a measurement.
{"formula": "Sr3PuTe4", "space_group": "P4/mmm", "property": "band gap", "method": {"name": "HSE06, without phonons or spin–orbit coupling", "program": "dft", "known_error": "In our tests HSE06 left no gap in two magnets that are measured to have one of about 1 eV or more."}, "notes": ["The calculation keeps the crystal's symmetry, so it could miss a gap that needs orbitals or charges to order, or atoms to pair.", "The remaining notes are on the crystal's structure and ground state.", "A partly filled 5f shell has several states in r²SCAN, and a calculation can end in one that is up to 0.1 eV per atom above the lowest, with another gap and another ranking of the magnetic orders. In our tests, r²SCAN's volumes for metals with moments on plutonium ran from 6% too small to 10% too large.", "The ground state's moments on plutonium are the spins alone, without the orbital moments that spin–orbit coupling brings. The real moments on plutonium, and their order, may be quite different, and in many such metals they vanish.", "DFT can miss strong correlation in the 5f bands of plutonium, so the real states at the Fermi level may be quite different.", "r²SCAN+rVV10 can give a metal moments that are too large, or that the real one lacks, and can choose the wrong order."], "caution": "The crystal's structure or ground state is in some doubt; see the notes after the results.", "structure": {"cell": {"a": 4.648, "c": 13.211}, "sites": [["Sr", "1a", 0, 0, 0], ["Sr", "2h", 0.5, 0.5, 0.2514], ["Pu", "1b", 0, 0, 0.5], ["Te", "1c", 0.5, 0.5, 0], ["Te", "1d", 0.5, 0.5, 0.5], ["Te", "2g", 0, 0, 0.2538]], "relaxed_in": "r²SCAN+rVV10", "starting_structure": "a calculated one from the Alexandria database"}, "values": {"band_gap_eV": 0.0}, "ground_state": {"method": "r²SCAN+rVV10", "program": "dft", "energy_above_hull_meV_per_atom": 27, "band_gap_eV": 0.0, "band_gap_with_spin_orbit_eV": 0.0, "magnetic_order": "antiferromagnetic", "kind_of_order_is_decided_in_this_method": false}, "notes_on_the_results": {"notes": ["The valence and conduction bands overlap, by at least 0.29 eV.", "The remaining notes are on the crystal's structure and ground state.", "The magnetic order is undecided, since the lowest states are too close to rank with confidence.", "Spin–orbit coupling takes the ground state's density of states at the Fermi level from 0.21 to 0.84 per eV per atom. So large a change may come from a sharp peak, and is then unreliable."]}, "run_times": {"this_property": ["HSE06 single point with band energies, 2 runs (16 atoms, 32 k-points, bands at 5 k-points, spin-polarised): 5.4 to 6.2 min each on 32 vCPUs (Intel Xeon).", "PBEsol+U single point, 3 runs (16 atoms, 16 k-points, spin-polarised): 17 to 34 s each on 4 vCPUs, summing to 83 s.", "PBEsol+U search for the lowest filling of the orbitals (16 atoms, 16 k-points, spin-polarised, light settings): 10 min on 4 vCPUs (Intel Xeon).", "Together these used 7.0 vCPU-hours."]}}